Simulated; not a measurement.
{"what": "Decomposition of Al(CH3CH(CH3)O)I2 in the gas", "formula": "AlC3H7OI2", "about": "The first step by which one uncharged molecule falls into two, in the gas, which competes with atomic layer deposition. Routes of several steps, chains of radicals, reactions between molecules and those on surfaces weren't searched, and any of them can be far faster. The molecule is a precursor, a co-reactant or a possible by-product of a cycle that deposits a conductor, and may never have been made. Formulas show which atoms are joined, and no multiple bonds.", "method": {"program": "The DFT code, in Gaussian basis sets, with all electrons and scalar relativity (X2C), but for the values that are marked as in plane waves.", "search": "The learned potential OrbMol-v2 searched each species' shapes, conformers and spins. It also ranked the breaking of every bond outside a ring, and the usual eliminations, in which an atom or group moves through a ring of up to six to another that then leaves. It sought the saddles of up to six with low products. DFT followed the loss of each ligand from a metal, and what the potential found likeliest of the rest. Retro-ene steps, those that break two bonds of a ring, and most within one alkyl group weren't searched.", "structures": "The lowest few forms of each low spin, and the saddles, were relaxed in PBE0-D3(BJ), which also gave the harmonic vibrations. That used x2c-TZVPPall on C and H, and the energies' basis on other atoms.", "energies": "Single points on those structures, each with a search for lower electronic states, in x2c-TZVPPall (quadruple zeta from K on) with added diffuse functions, and with no counterpoise correction. Open shells are unrestricted, and so is a singlet where that lowers it. Each species has the spin that is lowest in ωB97M-V, which is the main method, and a saddle has the molecule's. ωB97M(2) is a double hybrid, which can fail badly for a partly filled d shell.", "CCSD(T)": "On restricted Hartree–Fock orbitals, in x2c-TZVPPall, plus MP2's change on going to x2c-QZVPPall with added diffuse functions. Hf to Hg instead have cc-pwCVTZ-PP and cc-pwCVQZ-PP, with core potentials. The valence is correlated, with any shells just under it. It isn't extrapolated to a complete basis.", "plane_waves": "Four functionals that are used on metals' surfaces are shown for comparison, and enter no rate. They are PAW single points on the same structures and spins, with 10 Å or more between periodic images, and cutoffs centred on 510 or 570 eV. RPBE has no dispersion, and optB88-vdW is close kin to rev-vdW-DF2, so their agreement shows little.", "thermal_terms": "An ideal gas of rigid rotors with unscaled harmonic vibrations, in one conformer. The entropy of modes under about 100 cm⁻¹ is damped by Grimme's formula. All the methods share these terms, and the spin–orbit shift.", "charges_and_bond_orders": "Intrinsic charges come from the DFT code's own form of intrinsic atomic orbitals, and bond orders are Wiberg–Mayer indices in similar orbitals.", "rates": "A channel with a saddle has transition-state theory's rate, with no tunnelling. One without is a rough ceiling, as no path was calculated: the equilibrium constant, times the rate at which its products would rejoin at every collision of hard spheres 5 Å across. That ceiling and kT/h cap every channel. A barrier to rejoining, a change of spin or the need to line up can make the real rate lower by powers of ten. Each is then slowed to 100 Pa of N2 by Lindemann and Hinshelwood's formula, with strong collisions and harmonic states. They're forward rates alone, and an error of 10 kJ/mol changes one 8-fold at 300 °C. The shared entropies' error can be tenfold too, and isn't in the spread."}, "check_against_measurements": "A check on 9 measured activation energies (of β-hydride elimination from alkyls of B, Al and Ga, and of the decay of SiH4, Si2H6 and GeH4) missed its marks, as only 5 gave a saddle in PBE0. With ωB97M-V added for such saddles, 9 of the same cases give one, and ωB97M-V is off by a mean of 10 kJ/mol (6.3%), and most on Si2H6, whose saddle lies under its products. Its changes between like molecules are 83% off, and too few are clear for a verdict. On 36 measured main-group bond enthalpies (nearly all to H, halogens or alkyls, and none of them to Ga or In), ωB97M-V is off by a mean of 10 kJ/mol (3.1%), and passes the marks that were set beforehand. Those had too few cases like this molecule's fastest channel to check it. Against 5 measured rates of silanes' and aluminium alkyls' eliminations at high pressure, the rates were off by a mean factor of 18.1 in ωB97M-V, 19.8 in PBE0-D3(BJ) and 86.0 in r²SCAN-D4. As free-energy barriers, in ωB97M-V, 8 differences between them of over 0.2 eV (0.68 on average) were 29% off, and 100% had the right sign. So ωB97M-V missed our pass mark (tenfold, with differences under 50% off and 85% right in sign). No transition metal's rate was checked, nor the slowing at low pressure.", "searched": {"starts_of_the_molecule": 36, "channels_ranked_by_the_learned_potential": 13, "saddles_sought": 4, "saddles_that_it_found": 4}, "channels": [{"reaction": "Al(CH3CH(CH3)O)I2 → AlHI2 + CH3C(CH3)O", "how": "H moves from C to Al through a ring of 4 atoms, and the bond between that Al and O breaks", "products_less_the_molecule": {"enthalpy_at_298_K_kJ_per_mol": {"ωB97M-V": 179.5, "PBE0-D3(BJ)": 180.0, "r²SCAN-D4": 180.5, "ωB97M(2)": 180.6, "CCSD(T)": 186.1}, "agreement": "They agree on its sign, and span 7 kJ/mol, or 4% of ωB97M-V's.", "the_same_in_plane_waves": {"rev-vdW-DF2": 166.4, "r²SCAN+rVV10": 184.1, "optB88-vdW": 168.8, "RPBE": 131.3}, "PBE0-D3(BJ)_entropy_at_298_K_and_1_bar_J_per_mol_K": 174}, "saddle": {"notes": "It's the lowest of 16 tries with the learned potential, refined in PBE0-D3(BJ). Only the potential's own saddle, which lies close by, was followed downhill to both sides. In ωB97M-V's enthalpy it lies below the separate products.", "over_the_molecule": {"enthalpy_at_298_K_kJ_per_mol": {"ωB97M-V": 117.7, "PBE0-D3(BJ)": 112.3, "r²SCAN-D4": 105.1, "ωB97M(2)": 123.6, "CCSD(T)": 128.8}, "agreement": "They agree on its sign, and span 24 kJ/mol, or 20% of ωB97M-V's.", "the_same_in_plane_waves": {"rev-vdW-DF2": 105.5, "r²SCAN+rVV10": 103.7, "optB88-vdW": 105.8, "RPBE": 108.9}, "spin–orbit_shift_within_those_kJ_per_mol (self-consistent two-component PBE0's)": 0.2, "PBE0-D3(BJ)_entropy_at_298_K_and_1_bar_J_per_mol_K": -10}, "in_PBE0-D3(BJ)": {"imaginary_wavenumber_cm⁻¹": 335, "breaking": [{"bond": "C–H", "length_Å": 1.978, "PBE0_order": 0.15}, {"bond": "Al–O", "length_Å": 1.852, "PBE0_order": 0.41}], "forming": [{"bond": "Al–H", "length_Å": 1.639, "PBE0_order": 0.62}], "atoms_Å": "Al 0.000 0.000 0.000; C -1.301 -1.236 2.735; H -1.445 -0.864 3.757; H -2.036 -2.015 2.548; H -0.287 -1.624 2.659; C -1.487 -0.067 1.836; H -1.234 -1.068 0.148; C -2.864 0.403 1.530; H -3.553 -0.424 1.379; H -3.196 0.974 2.406; H -2.861 1.074 0.673; O -0.504 0.720 1.631; I -0.406 1.656 -1.810; I 2.221 -1.098 0.217"}}, "forward_rate_at_300_°C": {"log10_per_s_in_100_Pa_of_N2": {"ωB97M-V": 1.8, "PBE0-D3(BJ)": 2.0, "r²SCAN-D4": 2.1, "ωB97M(2)": 1.4, "CCSD(T)": 0.9}, "in_ωB97M-V": {"at_high_pressure": {"log10_per_s": 2.0, "Arrhenius_energy_kJ_per_mol": 125, "log10_of_the_prefactor_per_s": 13.3}, "log10_of_the_share_of_10_Pa_of_this_reactant_that_this_step_alone_would_split_at_equilibrium": -1.5}}}, {"reaction": "Al(CH3CH(CH3)O)I2 → Al(CH3)I2 + CH3CHO", "how": "C moves from C to Al through a ring of 4 atoms, and the bond between that Al and O breaks", "products_less_the_molecule": {"enthalpy_at_298_K_kJ_per_mol": {"ωB97M-V": 160.1, "PBE0-D3(BJ)": 161.5, "r²SCAN-D4": 161.5, "ωB97M(2)": 162.0, "CCSD(T)": 166.8}, "agreement": "They agree on its sign, and span 7 kJ/mol, or 4% of ωB97M-V's.", "the_same_in_plane_waves": {"rev-vdW-DF2": 152.2, "r²SCAN+rVV10": 165.5, "optB88-vdW": 153.5, "RPBE": 109.3}, "spin–orbit_shift_within_those_kJ_per_mol (self-consistent two-component PBE0's)": 0.1, "PBE0-D3(BJ)_entropy_at_298_K_and_1_bar_J_per_mol_K": 191}, "saddle": {"notes": "It's the lowest of 16 tries with the learned potential, refined in PBE0-D3(BJ). Only the potential's own saddle, which lies close by, was followed downhill to both sides. In ωB97M-V's enthalpy it lies below the separate products.", "over_the_molecule": {"enthalpy_at_298_K_kJ_per_mol": {"ωB97M-V": 146.6, "PBE0-D3(BJ)": 140.3, "r²SCAN-D4": 129.6, "ωB97M(2)": 153.6, "CCSD(T)": 155.6}, "agreement": "They agree on its sign, and span 26 kJ/mol, or 18% of ωB97M-V's.", "the_same_in_plane_waves": {"rev-vdW-DF2": 133.6, "r²SCAN+rVV10": 128.2, "optB88-vdW": 133.5, "RPBE": 133.8}, "spin–orbit_shift_within_those_kJ_per_mol (self-consistent two-component PBE0's)": 0.4, "PBE0-D3(BJ)_entropy_at_298_K_and_1_bar_J_per_mol_K": -3}, "in_PBE0-D3(BJ)": {"imaginary_wavenumber_cm⁻¹": 302, "breaking": [{"bond": "C–C", "length_Å": 2.255, "PBE0_order": 0.32}, {"bond": "Al–O", "length_Å": 1.818, "PBE0_order": 0.42}], "forming": [{"bond": "Al–C", "length_Å": 2.06, "PBE0_order": 0.49}], "atoms_Å": "Al 0.000 0.000 0.000; C -2.709 1.198 -1.715; H -3.531 0.491 -1.810; H -3.130 2.211 -1.700; H -2.028 1.128 -2.561; C -1.985 1.040 -0.434; H -2.590 0.856 0.460; C -1.589 -1.175 -0.582; H -0.996 -2.029 -0.210; H -1.674 -1.290 -1.660; H -2.559 -1.290 -0.103; O -0.835 1.591 -0.275; I 1.813 -0.306 -1.669; I 0.479 -0.360 2.417"}}, "forward_rate_at_300_°C": {"log10_per_s_in_100_Pa_of_N2": {"ωB97M-V": -0.3, "PBE0-D3(BJ)": 0.3, "r²SCAN-D4": 1.3, "ωB97M(2)": -0.9, "CCSD(T)": -1.1}, "in_ωB97M-V": {"at_high_pressure": {"log10_per_s": -0.3, "Arrhenius_energy_kJ_per_mol": 155, "log10_of_the_prefactor_per_s": 13.8}, "log10_of_the_share_of_10_Pa_of_this_reactant_that_this_step_alone_would_split_at_equilibrium": -0.3}}}, {"reaction": "Al(CH3CH(CH3)O)I2 → Al(CH3CH(CH3)O)I + I", "how": "a ligand leaves the metal", "products_less_the_molecule": {"enthalpy_at_298_K_kJ_per_mol": {"ωB97M-V": 330.1, "PBE0-D3(BJ)": 324.7, "r²SCAN-D4": 322.1, "ωB97M(2)": 335.2, "CCSD(T)": 336.0}, "agreement": "They agree on its sign, and span 14 kJ/mol, or 4% of ωB97M-V's.", "the_same_in_plane_waves": {"rev-vdW-DF2": 312.2, "r²SCAN+rVV10": 323.2, "optB88-vdW": 311.2, "RPBE": 291.6}, "spin–orbit_shift_within_those_kJ_per_mol (self-consistent two-component PBE0's)": -32.2, "PBE0-D3(BJ)_entropy_at_298_K_and_1_bar_J_per_mol_K": 137}, "ceiling_on_the_forward_rate_at_300_°C": {"log10_per_s_in_100_Pa_of_N2": {"ωB97M-V": -13.2, "PBE0-D3(BJ)": -12.7, "r²SCAN-D4": -12.5, "ωB97M(2)": -13.7, "CCSD(T)": -13.7}, "in_ωB97M-V": {"at_high_pressure": {"log10_per_s": -13.2, "Arrhenius_energy_kJ_per_mol": 330, "log10_of_the_prefactor_per_s": 16.9}, "log10_of_the_share_of_10_Pa_of_this_reactant_that_this_step_alone_would_split_at_equilibrium": -9.4}}}, {"reaction": "Al(CH3CH(CH3)O)I2 → Al(CH3CHO)I2 + CH3", "how": "a covalent bond breaks", "products_less_the_molecule": {"enthalpy_at_298_K_kJ_per_mol": {"ωB97M-V": 366.4, "PBE0-D3(BJ)": 349.3, "r²SCAN-D4": 326.6, "ωB97M(2)": 374.3, "CCSD(T)": 368.8}, "agreement": "They agree on its sign, and span 48 kJ/mol, or 13% of ωB97M-V's.", "the_same_in_plane_waves": {"rev-vdW-DF2": 349.6, "r²SCAN+rVV10": 327.5, "optB88-vdW": 344.7, "RPBE": 312.1}, "PBE0-D3(BJ)_entropy_at_298_K_and_1_bar_J_per_mol_K": 175}, "ceiling_on_the_forward_rate_at_300_°C": {"log10_per_s_in_100_Pa_of_N2": {"ωB97M-V": -14.0, "PBE0-D3(BJ)": -12.5, "r²SCAN-D4": -10.4, "ωB97M(2)": -14.7, "CCSD(T)": -14.2}, "in_ωB97M-V": {"at_high_pressure": {"log10_per_s": -14.0, "Arrhenius_energy_kJ_per_mol": 369, "log10_of_the_prefactor_per_s": 19.6}, "log10_of_the_share_of_10_Pa_of_this_reactant_that_this_step_alone_would_split_at_equilibrium": -10.0}}}, {"reaction": "Al(CH3CH(CH3)O)I2 → AlI2 + CH3CH(CH3)O", "how": "a ligand leaves the metal", "products_less_the_molecule": {"enthalpy_at_298_K_kJ_per_mol": {"ωB97M-V": 463.1, "PBE0-D3(BJ)": 432.5, "r²SCAN-D4": 431.9, "ωB97M(2)": 467.6, "CCSD(T)": 473.6}, "agreement": "They agree on its sign, and span 42 kJ/mol, or 9% of ωB97M-V's.", "the_same_in_plane_waves": {"rev-vdW-DF2": 430.2, "r²SCAN+rVV10": 435.2, "optB88-vdW": 432.0, "RPBE": 387.5}, "spin–orbit_shift_within_those_kJ_per_mol (self-consistent two-component PBE0's)": -1.2, "PBE0-D3(BJ)_entropy_at_298_K_and_1_bar_J_per_mol_K": 180}, "ceiling_on_the_forward_rate_at_300_°C": {"log10_per_s_in_100_Pa_of_N2": {"ωB97M-V": -22.7, "PBE0-D3(BJ)": -19.9, "r²SCAN-D4": -19.9, "ωB97M(2)": -23.1, "CCSD(T)": -23.7}, "in_ωB97M-V": {"at_high_pressure": {"log10_per_s": -22.7, "Arrhenius_energy_kJ_per_mol": 466, "log10_of_the_prefactor_per_s": 19.7}, "log10_of_the_share_of_10_Pa_of_this_reactant_that_this_step_alone_would_split_at_equilibrium": -14.2}}}], "these_channels_together": {"conditions": "10 Pa of the vapour in 100 Pa of N2. In ωB97M-V at 300 °C the fastest is Al(CH3CH(CH3)O)I2 → AlHI2 + CH3C(CH3)O, which has the rate of its saddle. It's for single molecules, with no oligomer counted.", "fastest_of_them_at_300_°C": "the same in every method", "log10_of_the_forward_rate_per_s": {"100 °C": {"ωB97M-V": -6.1, "PBE0-D3(BJ)": -6.1, "r²SCAN-D4": -5.3, "ωB97M(2)": -6.3, "CCSD(T)": -7.0}, "200 °C": {"ωB97M-V": -0.9, "PBE0-D3(BJ)": -0.9, "r²SCAN-D4": -0.8, "ωB97M(2)": -1.2, "CCSD(T)": -1.7}, "300 °C": {"ωB97M-V": 1.8, "PBE0-D3(BJ)": 2.0, "r²SCAN-D4": 2.1, "ωB97M(2)": 1.4, "CCSD(T)": 0.9}, "400 °C": {"ωB97M-V": 3.4, "PBE0-D3(BJ)": 3.6, "r²SCAN-D4": 3.8, "ωB97M(2)": 3.1, "CCSD(T)": 2.7}}, "spread_across_methods_in_powers_of_ten": {"100 °C": 1.7, "200 °C": 0.9, "300 °C": 1.2, "400 °C": 1.1}, "°C_at_which_the_forward_rate_reaches_0.01_per_s": {"ωB97M-V": 175, "PBE0-D3(BJ)": 175, "r²SCAN-D4": 170, "ωB97M(2)": 180, "CCSD(T)": 190}, "°C_at_which_Al(CH3CH(CH3)O)I2 → AlHI2 + CH3C(CH3)O_alone_would_split_1%_of_10_Pa_of_its_reactant_at_equilibrium": {"ωB97M-V": 265, "PBE0-D3(BJ)": 270, "r²SCAN-D4": 270, "ωB97M(2)": 270, "CCSD(T)": 285}}, "species": [{"species": "Al(CH3CH(CH3)O)I2", "spin_in_ωB97M-V": "singlet", "in_PBE0-D3(BJ)": {"ligands": [{"ligand": "CH3CH(CH3)O", "count": 1, "distances_Å": {"Al–O": [1.669]}, "summed_bond_order": 0.82, "intrinsic_charge_e": -0.46}, {"ligand": "I", "count": 1, "distances_Å": {"Al–I": [2.446]}, "summed_bond_order": 1.11, "intrinsic_charge_e": -0.17}, {"ligand": "I", "count": 1, "distances_Å": {"Al–I": [2.46]}, "summed_bond_order": 1.07, "intrinsic_charge_e": -0.2}], "centre's_charge_e": {"intrinsic": 0.82, "Bader": 2.3}, "dipole_moment_D": 1.52, "highest_filled_level_eV": -7.75, "orbital_gap_eV": 6.35, "zero_point_energy_kJ_per_mol": 264.1, "entropy_at_298_K_J_per_mol_K": 446, "atoms_Å": "Al 0.000 0.000 0.000; C -3.431 0.630 -1.560; H -4.509 0.537 -1.413; H -3.124 1.622 -1.225; H -3.217 0.546 -2.627; C -2.693 -0.447 -0.794; H -2.911 -0.333 0.276; C -3.094 -1.841 -1.228; H -2.550 -2.595 -0.658; H -2.872 -1.982 -2.287; H -4.163 -1.999 -1.072; O -1.301 -0.285 -1.006; I 2.230 0.194 -0.987; I -0.354 0.219 2.424"}}, {"species": "Al(CH3CH(CH3)O)I", "spin_in_ωB97M-V": "doublet", "in_PBE0-D3(BJ)": {"ligands": [{"ligand": "CH3CH(CH3)O", "count": 1, "distances_Å": {"Al–O": [1.679]}, "summed_bond_order": 0.86, "intrinsic_charge_e": -0.46}, {"ligand": "I", "count": 1, "distances_Å": {"Al–I": [2.513]}, "summed_bond_order": 1.11, "intrinsic_charge_e": -0.22}], "centre's_charge_e": {"intrinsic": 0.68, "Bader": 1.57}, "atoms_Å": "Al 0.000 0.000 0.000; C 3.339 1.598 -0.954; H 4.386 1.426 -1.210; H 3.005 2.510 -1.454; H 3.270 1.751 0.124; C 2.483 0.425 -1.384; H 2.827 -0.474 -0.856; C 2.560 0.174 -2.876; H 1.938 -0.677 -3.156; H 2.210 1.052 -3.422; H 3.588 -0.037 -3.178; O 1.136 0.682 -1.031; I 0.657 -2.011 1.356"}}, {"species": "I", "spin_in_ωB97M-V": "doublet"}, {"species": "AlI2", "spin_in_ωB97M-V": "doublet", "in_PBE0-D3(BJ)": {"ligands": [{"ligand": "I", "count": 2, "distances_Å": {"Al–I": [2.493]}, "summed_bond_order": 1.17, "intrinsic_charge_e": -0.17}], "centre's_charge_e": {"intrinsic": 0.34, "Bader": 1.42}, "atoms_Å": "Al 0.000 0.000 0.000; I 2.277 0.209 -0.993; I -0.297 0.211 2.466"}}, {"species": "CH3CH(CH3)O", "spin_in_ωB97M-V": "doublet", "in_PBE0-D3(BJ)": {"bond_lengths_Å": {"C–H": [1.09, 1.11], "C–C": [1.52], "C–O": [1.36]}, "atoms_Å": "C 0.000 0.000 0.000; H 0.848 0.132 0.674; H -0.761 0.743 0.237; H 0.347 0.173 -1.021; C -0.574 -1.407 0.118; H -0.933 -1.540 1.164; C 0.446 -2.505 -0.165; H 0.807 -2.418 -1.191; H 1.303 -2.422 0.506; H -0.008 -3.488 -0.041; O -1.732 -1.568 -0.580"}}, {"species": "Al(CH3CHO)I2", "spin_in_ωB97M-V": "doublet", "in_PBE0-D3(BJ)": {"ligands": [{"ligand": "CH3CHO", "count": 1, "distances_Å": {"Al–O": [1.748]}, "summed_bond_order": 0.55, "intrinsic_charge_e": -0.42}, {"ligand": "I", "count": 2, "distances_Å": {"Al–I": [2.456]}, "summed_bond_order": 1.09, "intrinsic_charge_e": -0.18}], "centre's_charge_e": {"intrinsic": 0.79, "Bader": 2.27}, "atoms_Å": "Al 0.000 0.000 0.000; C -2.120 -0.215 -2.489; H -1.652 0.746 -2.709; H -2.066 -0.822 -3.402; H -3.172 -0.059 -2.250; C -1.424 -0.913 -1.384; H -1.951 -1.702 -0.842; O -0.074 -1.012 -1.423; I 0.192 -1.056 2.208; I 0.411 2.403 -0.300"}}, {"species": "CH3", "spin_in_ωB97M-V": "doublet", "in_PBE0-D3(BJ)": {"bond_lengths_Å": {"C–H": [1.08]}, "atoms_Å": "C 0.000 0.000 0.000; H 0.208 0.568 0.894; H -0.318 -1.029 0.076; H 0.110 0.460 -0.970"}}, {"species": "Al(CH3)I2", "spin_in_ωB97M-V": "singlet", "in_PBE0-D3(BJ)": {"ligands": [{"ligand": "CH3", "count": 1, "distances_Å": {"Al–C": [1.934]}, "summed_bond_order": 0.84, "intrinsic_charge_e": -0.33}, {"ligand": "I", "count": 2, "distances_Å": {"Al–I": [2.47]}, "summed_bond_order": 1.1, "intrinsic_charge_e": -0.19}], "centre's_charge_e": {"intrinsic": 0.72, "Bader": 2.2}, "atoms_Å": "Al 0.000 0.000 0.000; C -0.327 1.906 0.013; H -0.190 2.299 1.025; H -1.357 2.118 -0.280; H 0.351 2.436 -0.657; I 1.997 -0.976 -1.076; I -1.571 -1.561 1.092"}}, {"species": "CH3CHO", "spin_in_ωB97M-V": "singlet", "in_PBE0-D3(BJ)": {"bond_lengths_Å": {"C–H": [1.09, 1.11], "C–C": [1.49], "C–O": [1.2]}, "atoms_Å": "C 0.000 0.000 0.000; H 0.136 1.085 -0.033; H -0.879 -0.221 -0.612; H -0.163 -0.328 1.025; C 1.198 -0.668 -0.592; H 1.428 -0.382 -1.640; O 1.891 -1.462 -0.018"}}, {"species": "AlHI2", "spin_in_ωB97M-V": "singlet", "in_PBE0-D3(BJ)": {"ligands": [{"ligand": "H", "count": 1, "distances_Å": {"Al–H": [1.568]}, "summed_bond_order": 0.88, "intrinsic_charge_e": -0.21}, {"ligand": "I", "count": 2, "distances_Å": {"Al–I": [2.459]}, "summed_bond_order": 1.13, "intrinsic_charge_e": -0.18}], "centre's_charge_e": {"intrinsic": 0.57, "Bader": 2.17}, "atoms_Å": "Al 0.000 0.000 0.000; H -0.079 -0.419 1.509; I -1.718 1.458 -0.985; I 1.841 -0.797 -1.423"}}, {"species": "CH3C(CH3)O", "spin_in_ωB97M-V": "singlet", "in_PBE0-D3(BJ)": {"bond_lengths_Å": {"C–H": [1.09], "C–C": [1.51], "C–O": [1.21]}, "atoms_Å": "C 0.000 0.000 0.000; H 0.610 -0.391 0.818; H 0.644 0.311 -0.819; H -0.543 0.861 0.397; C -0.964 -1.057 -0.469; C -1.972 -1.537 0.541; H -1.468 -1.893 1.443; H -2.614 -0.707 0.847; H -2.581 -2.332 0.116; O -0.931 -1.495 -1.592"}}], "relaxed_again_in_plane_waves": {"method": "From the same search, relaxed in rev-vdW-DF2 with the spin held, and with vibrations by finite differences. Its entropy is harmonic, at 1 bar, with softer modes raised to 50 cm⁻¹.", "species": [{"species": "Al(CH3CH(CH3)O)I2", "in_rev-vdW-DF2": {"spin": "singlet", "entropy_at_298_K_J_per_mol_K": 463, "wavenumbers_cm⁻¹_(imaginary_as_negative)": "16 47 47 66 164 169 206 222 269 346 420 427 455 689 864 902 916 1027 1108 1122 1156 1324 1332 1350 1366 1429 1433 1442 1456 2884 2944 2948 3016 3018 3020 3023"}}]}, "run_times": ["search over shapes, conformers and spins, with the learned potential OrbMol-v2, 10 runs (3 to 14 atoms): 10 to 88 s each on 4 vCPUs (AMD EPYC, Intel Xeon).", "rev-vdW-DF2 relaxations and vibrations in plane waves, in the DFT code (14 atoms): 1,642 s on 8 vCPUs (AMD EPYC).", "single points in four functionals in plane waves, in the DFT code, 14 runs (1 to 14 atoms): 56 to 410 s each on 8 vCPUs (AMD EPYC).", "PBE0-D3(BJ) relaxations and vibrations, in the DFT code, 3 runs (10 to 14 atoms): 281 to 528 s each on 8 vCPUs (AMD EPYC).", "single points in four functionals, with PBE0's charges and bond orders, in the DFT code, 5 runs (10 to 14 atoms): 79 to 124 s each on 8 vCPUs (AMD EPYC).", "survey of the ways to fall apart, with the learned potential OrbMol-v2 (14 atoms): 52 s on 4 vCPUs (AMD EPYC).", "PBE0 single points without and with spin–orbit coupling, in the DFT code, 3 runs (14 atoms): 12 to 20 s each on 8 vCPUs (AMD EPYC).", "CCSD(T) in a triple-zeta basis, and MP2 in a quadruple-zeta one, in the DFT code, 6 runs (7 to 14 atoms): 36 to 663 s each on 16 vCPUs (AMD EPYC).", "PBE0 single points without and with spin–orbit coupling, in the DFT code, 10 runs (1 to 13 atoms): 3 to 124 s each on 4 vCPUs (AMD EPYC).", "PBE0-D3(BJ) relaxations and vibrations, in the DFT code, 8 runs (1 to 11 atoms): 8 to 305 s each on 4 vCPUs (AMD EPYC).", "single points in four functionals, with PBE0's charges and bond orders, in the DFT code, 8 runs (1 to 11 atoms): 8 to 103 s each on 4 vCPUs (AMD EPYC).", "CCSD(T) in a triple-zeta basis, and MP2 in a quadruple-zeta one, in the DFT code, 3 runs (1 to 7 atoms): 4 to 9 s each on 4 vCPUs (AMD EPYC).", "CCSD(T) in a triple-zeta basis, and MP2 in a quadruple-zeta one, in the DFT code, 4 runs (3 to 11 atoms): 10 to 164 s each on 8 vCPUs (AMD EPYC).", "search for a saddle point, with the learned potential OrbMol-v2, 4 runs (14 atoms): 105 to 194 s each on 4 vCPUs (AMD EPYC, Intel Xeon).", "PBE0-D3(BJ) saddle search and vibrations, in the DFT code, 2 runs (14 atoms): 151 to 229 s each on 8 vCPUs (AMD EPYC)."]}